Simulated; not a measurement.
{"fragment": "ScCp2Cl", "formula": "ScC10H10Cl", "covered_by": "Sc*, 21 in the cell, or 10.3 a nm²", "abbreviations": {"Cp": "cyclopentadienyl, C5H5"}, "face": "Al₃Sc(111)", "about": "Part of a network of reactions for the thermal atomic layer deposition of Al3Sc on itself. The slab was cut from the crystal at rev-vdW-DF2's lattice (a = 4.094 Å), and is 7.3 Å thick, with its lowest 50% of atoms held and Al and Sc outermost. In rev-vdW-DF2 it had the lowest surface energy of 9 endings of 5 low-index faces that aren't polar, each in its smallest cell, at chemical potentials midway between those of the film's equilibria with its two neighbouring solids. In rev-vdW-DF2's tests of this slab with Cl, CO and an adatom, a finer k-mesh than the energies' moved an energy of adsorption by up to 0.03 eV (2.3%), a wider cell (where the site was the same) by 0.04 eV (2.8%), and more held layers by 0.11 eV (7.6%), where the percentages are of those energies' mean size.", "method": "Plane-wave PAW DFT in our DFT code. rev-vdW-DF2 made the structures and vibrations, from starts that learned potentials proposed, and r²SCAN+rVV10, optB88-vdW and RPBE are single points on those structures. optB88-vdW is close kin to rev-vdW-DF2, so their agreement shows little. RPBE has no dispersion, so it binds large fragments too weakly, to the slab and to each other. A star marks what is adsorbed. Energies are electronic, with no zero-point energy unless they say so. PET-MAD ran with D3 dispersion. The slab is Al84Sc28, with its lowest 56 atoms held, in a cell of 2.03 nm² by 27.5 Å, with a dipole correction. Its k-mesh is 2×2 shifted for structures and 2×2 shifted for energies, which are extrapolated from a Gaussian smearing of 0.2 eV. Each energy had a search for lower electronic states. rev-vdW-DF2's also tested for a magnet, and the other methods have spin only where it found one. But r²SCAN+rVV10, which favours magnets, was tried with spin on this layer in any case. In a bond or a structure the slab's atoms are marked (s) and the layer's (l), and z is from the slab's highest atom under the layer alone. Atoms count as bonded within 1.22 times the sum of their covalent radii plus 0.1 Å, and hollows of different stacking aren't told apart. Wavenumbers are with the slab held still, so by the reduced mass the stretch of a bond to one of its atoms is too low, by up to about half where that atom is much the lighter. The layer is held still too, so the stretch of a heavy atom's bond to one of its light atoms can be several times too low. The layer serves as the surface. Its atoms stay near their places in the lowest arrangement found in which all touch the slab, and none of the slab's moves by over about 1.8 Å. Each energy is taken against that layer alone. Whatever the equation names is added to the whole layer. Whether such a layer would form, or last at a process's temperature, isn't tested here.", "the_layer_alone_in_rev-vdW-DF2": {"copies_by_their_bonds": {"Sc to 3 Al": 14, "Sc to 1 Sc": 7}, "contacts_of_bonding_length_between_copies": {"Sc–Sc": 63}}, "known_errors": ["Against 9 binding energies of H, O and small molecules on Ru, Rh and Ir, derived from measurements, the mean absolute error was 0.33 eV (29% of the mean size) in rev-vdW-DF2, 0.49 (43%) in r²SCAN+rVV10, 0.33 (29%) in optB88-vdW and 0.29 (25%) in RPBE. In rev-vdW-DF2, all of them were too strong. RPBE's error is mostly that of NH₃ and two alkanes, which it binds too weakly or not at all. In rev-vdW-DF2, 7 differences between them of over 0.2 eV (0.61 on average) were 25% off, and 100% had the right sign. So rev-vdW-DF2 missed our pass mark (0.2 eV and 25%, with differences under 50% off and 85% right in sign). Trends between faces are barely tested. No measured case had a halogen, a precursor or a large ligand, or was on Mo or a compound.", "In all 26 whole reactions that were checked against tabulated enthalpies (of metal halides, carbonyls and RuO₄), all four methods put the way from the gaseous precursor to the film too far uphill, by a mean 1.6 to 1.9 eV a molecule (47% to 57% of the mean size). Their spread doesn't show this error, and how it's shared among the steps is unknown.", "That check is of clean faces. Among spectators only two values were checked, water's binding among O on Ru and CO's barrier to burning among O on Rh (with 0.44 of a layer, against the measured 0.5), and the mean absolute error was 0.18 eV (20% of the mean size) in rev-vdW-DF2, 0.33 (37%) in r²SCAN+rVV10, 0.18 (21%) in optB88-vdW and 0.27 (30%) in RPBE. These are too few for a pass.", "A lower arrangement may exist. A fragment that is no step's reactant has seldom had such a start.", "Of 161 random states and tops on covered faces, a search twice as long from another seed found one lower by over 0.1 eV for 29 (18%), by 1.12 eV at most, and only a higher one for 25. It found one for 1 of the 2 that had none.", "In 14 random cases with no spin in the narrower cells, VASP's r²SCAN+rVV10 gave the saddles' heights over their two ends within 0.008 eV of this program's on average (1.0% of their mean size), and 0.04 eV at worst."], "search": "The learned potential PET-MAD relaxed 112 starts, and then 96 changes to the lowest. The starts brought the free molecule down onto the layer, and as that could bond its centre to the surface, 72 more were docked. Another learned potential relaxed the lowest again, with more starts. DFT relaxed 4 of the proposed structures.", "reaction": "ScCp2Cl(g) → ScCp2Cl*", "its_energy_eV": {"covered": {"rev-vdW-DF2": -3.31, "r²SCAN+rVV10": -3.37, "optB88-vdW": -3.41, "RPBE": -1.32, "range": "2.09 eV, 73% of their mean size (0.10 eV without RPBE)", "signs": "agree"}, "clean": {"rev-vdW-DF2": -1.4, "r²SCAN+rVV10": -1.41, "optB88-vdW": -1.51, "RPBE": -0.16}}, "rise_from_the_clean_face_eV": {"rev-vdW-DF2": -1.91, "r²SCAN+rVV10": -1.96, "optB88-vdW": -1.9, "RPBE": -1.15, "range": "0.81 eV, 47% of their mean size (0.06 eV without RPBE)", "signs": "agree"}, "in_rev-vdW-DF2": {"bonded": "Sc to 4 Sc; C to 1 Sc (×3); H to 1 Sc (×3); C to 3 Sc; Cl to 3 Sc", "bonded_on_the_clean_face": "Cl to 1 Sc", "bonds_to_the_slab_Å": {"Sc1–Sc(l)": [3.25, 3.28, 3.37, 3.44], "C2–Sc(l)": [2.33], "H3–Sc(l)": [2.29], "C4–Sc(l)": [2.38, 2.42, 2.5], "H5–Sc(l)": [2.05], "C6–Sc(l)": [2.29], "C16–Sc(l)": [2.65], "H17–Sc(l)": [2.24], "Cl22–Sc(l)": [2.65, 2.66, 2.69]}, "own_bonds_Å": {"Sc1–C2": 2.5, "C2–C4": 1.53, "C4–H5": 1.17, "Sc1–C6": 2.54, "C4–C6": 1.53, "Sc1–C8": 2.41, "C6–C8": 1.45, "Sc1–C10": 2.41, "C2–C10": 1.44, "C8–C10": 1.4, "Sc1–C12": 2.48, "Sc1–C14": 2.51, "C12–C14": 1.41, "Sc1–C16": 2.51, "C14–C16": 1.43, "Sc1–C18": 2.52, "C16–C18": 1.43, "Sc1–C20": 2.49, "C12–C20": 1.42, "C18–C20": 1.41, "Sc1–Cl22": 2.76}, "bader_charge_e": -2.43, "bader_charges_e": {"Sc1": 1.14, "C2": -0.42, "C4": -0.59, "C6": -0.41, "C8": -0.16, "C10": -0.14, "C12": -0.15, "C14": -0.14, "C16": -0.3, "C18": -0.15, "C20": -0.12, "Cl22": -0.89}, "work_function_eV": {"the_layer_alone": 3.72, "with_it": 3.42}, "moment_of_the_cell_μB": 0.27, "wavenumbers_cm-1": "54 59 74 96 111 123 137 144 163 169 193 219 243 259 279 285 332 365 539 558 590 591 695 709 728 747 765 792 806 812 813 826 829 868 883 899 901 986 1006 1022 1037 1048 1053 1055 1056 1113 1203 1231 1238 1292 1324 1332 1358 1408 1410 1414 2199 2667 2765 2839 3105 3108 3114 3123 3128 3141", "structure_Å": "Sc1 0.00 0.00 5.20; C2 -2.32 0.69 4.59; H3 -3.16 0.12 4.11; C4 -1.92 2.09 4.10; H5 -2.84 2.79 4.25; C6 -0.88 2.38 5.18; H7 -0.50 3.42 5.28; C8 -1.27 1.66 6.39; H9 -0.91 1.88 7.39; C10 -2.17 0.66 6.02; H11 -2.60 -0.10 6.68; C12 1.30 -0.91 7.10; H13 1.91 -0.22 7.68; C14 1.71 -1.65 5.98; H15 2.71 -1.66 5.53; C16 0.60 -2.42 5.51; H17 0.74 -3.33 4.88; C18 -0.49 -2.16 6.39; H19 -1.48 -2.62 6.33; C20 -0.06 -1.23 7.36; H21 -0.67 -0.83 8.17; Cl22 2.28 1.28 4.33; Sc(l) -1.64 0.29 2.40; Sc(l) -0.37 -2.67 3.05; Sc(l) 1.64 -0.34 2.27; Sc(l) 0.27 2.61 3.22; Sc(l) -2.71 3.41 2.29; Sc(l) 3.82 2.22 2.37"}, "notes": ["ScCp2Cl* is bound differently on the clean face (Cl to 1 Sc), so the two faces' values are of unlike states."], "doubts": ["Some of these results are doubtful; see the notes after them."], "notes_on_the_results": {"doubts": ["ScCp2Cl* had the program's warning on its electronic state: unconfirmed state.", "In rev-vdW-DF2 2 of 4 starts of ScCp2Cl* didn't stay as they were. The lowest of those became Sc(cyclo[CCHCHCHCH])CpCl* + H*, 1.44 eV below the given state, which may be short-lived.", "On PET-MAD 64 of 112 starts of ScCp2Cl* broke up, so it may split as it lands. Its state is only the lowest that stayed whole.", "The layer alone has a moment in r²SCAN+rVV10 that differs from rev-vdW-DF2's by over 2 μB, so that energy may include the slab's own magnetism."]}, "run_times": ["a search for a fragment's layers with the learned potential PET-MAD (147 atoms): 5,693 s on 16 vCPUs (Intel Xeon).", "anneals by molecular dynamics, and relaxations with a learned potential, and not DFT (133 atoms): 142 s on one shared H100.", "relaxations with a learned potential, and not DFT, 2 runs (133 to 155 atoms): 1 to 30 s each on one shared H100.", "rev-vdW-DF2 relaxation of a slab in our DFT code, 8 runs (133 to 155 atoms): 259 to 3,545 s each on 16 vCPUs (AMD EPYC, Intel Xeon).", "rev-vdW-DF2 single point on a slab in our DFT code, with a search for lower electronic states, 4 runs (133 to 155 atoms): 81 to 927 s each on 16 vCPUs (AMD EPYC, Intel Xeon).", "a search for a fragment's poses with the learned potential PET-MAD (155 atoms): 2,652 s on 16 vCPUs (AMD EPYC).", "r²SCAN+rVV10 single point on a slab in our DFT code, with a search for lower electronic states, 2 runs (133 atoms): 381 to 1,227 s each on 16 vCPUs (AMD EPYC, Intel Xeon).", "optB88-vdW single point on a slab in our DFT code, with a search for lower electronic states, 2 runs (133 to 155 atoms): 54 to 2,294 s each on 16 vCPUs (AMD EPYC).", "RPBE single point on a slab in our DFT code, with a search for lower electronic states, 2 runs (133 to 155 atoms): 66 to 3,544 s each on 16 vCPUs (Intel Xeon).", "rev-vdW-DF2 force constants of an adsorbate by finite differences in our DFT code, 4 runs (155 atoms): 2,103 to 6,327 s each on 16 vCPUs (AMD EPYC, Intel Xeon).", "a single point in our DFT code, with no result as it passed its time limit: 10,804 s on 16 vCPUs (Intel Xeon).", "r²SCAN+rVV10 single point on a slab in our DFT code, with a search for lower electronic states (155 atoms): 4,025 s on 32 vCPUs (AMD EPYC)."]}